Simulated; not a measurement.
{"formula": "MgCdSi2P4", "space_group": "I-4", "property": "refractive index and optical absorption", "method": {"name": "r²SCAN by independent particles, moved to HSE06's gap, without excitons, local fields, phonons or spin–orbit coupling", "program": "dft", "known_error": "In our tests on 54 crystals with direct gaps over 1.2 eV, it missed the refractive index measured below the gap by 3% on average, while Abbe numbers were about a quarter too high, and absorption near the edge was often only half the measured."}, "notes": ["The onsets share the error of HSE06's gap. In our tests on 150 semiconductors to which it gave 1 to 4 eV, HSE06 missed the measured gap by 0.3 eV on average, and was up to about 1 eV too narrow in ionic ones.", "The remaining notes are on the crystal's structure and ground state.", "The gap in r²SCAN is typically 20 to 30% too narrow, by our tests."], "values": {"refractive_index_at_long_wavelengths": 2.9, "electronic_permittivity": 8.41, "refractive_index_at_589_nm": 3.2, "refractive_index_at_589_nm_by_polarisation": {"across c": 3.2, "along c": 3.19}, "birefringence_at_long_wavelengths": 0.017, "birefringence_at_589_nm": 0.005, "abbe_number": null, "onset_of_direct_absorption_at_1_per_μm_eV": 2.66, "onset_above_band_gap_eV": 0.55, "onset_of_direct_absorption_at_10_per_μm_eV": 3.23, "direct_absorption_at_589_nm_per_μm": 0, "efficiency_of_an_ideal_solar_cell_0.5_μm_thick_by_direct_absorption_percent": 8.3}, "structure": {"cell": {"a": 5.703, "c": 10.351}, "sites": [["Mg", "2a", 0, 0, 0], ["Cd", "2c", 0, 0.5, 0.25], ["Si", "2b", 0, 0, 0.5], ["Si", "2d", 0, 0.5, 0.75], ["P", "8g", 0.2057, 0.253, 0.6232]], "relaxed_in": "r²SCAN", "starting_structure": "a calculated one from the Open Quantum Materials Database"}, "ground_state": {"method": "r²SCAN", "program": "dft", "energy_above_hull_meV_per_atom": 0, "magnetic_order": "none"}, "notes_on_the_results": {"notes": ["Every transition is moved up by 0.39 eV, which makes the least direct gap 2.11 eV, as in HSE06. That is also its band gap.", "The transition across r²SCAN's least direct gap, at Γ, is forbidden or nearly so: its Kane energy 2|p|²/m is under 0.01 eV. The first transition at that point whose mean Kane energy is 1 eV or more lies 0.99 eV higher.", "Direct absorption that is under 1 per μm, but can still matter in a thick piece, begins at the least direct gap of 2.11 eV.", "The polarisations' onsets lie close together: their spread, from where one reaches 1 per μm to where all do, is 0.01 eV.", "Up to 9 eV, the mean ε₂, smoothed, has peaks of 16 at 4.6 eV and 16 at 5.3 eV.", "The mean index rises by 0.2915 from 656 to 486 nm, for an Abbe number of 7.5, which doesn't count, since the crystal absorbs at or near those wavelengths.", "Sunlight (AM1.5G) offers 12.4 mA/cm² above the band gap of 2.11 eV, of which a film 500 nm thick on a mirror, with no reflection at its front, absorbs 5.0. With only the radiative loss of a perfect absorber with that gap, a film's efficiency would be 8.3%."]}, "run_times": {"this_property": ["HSE06 single point with band energies (8 atoms, 4×4×4 k-mesh, bands at 2 k-points): 20 s on 16 vCPUs (AMD EPYC).", "r²SCAN single point with independent-particle optics, 2 runs (8 atoms, 5×5×5 k-mesh): 10 s (1 k-point for the optics, 14 empty bands) and 76 s (33 empty bands) on 4 vCPUs (AMD EPYC).", "Together these used 11 vCPU-minutes."]}}